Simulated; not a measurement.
{"material": "amorphous SiO₂/largely crystalline HfO₂ with an oxide layer of 75% Ge and 25% Be", "family": "dipole layers between amorphous silica and largely crystalline hafnia", "design": {"dopant": "Ge", "codopant": "Be", "share": 25}, "added_cations_1e14_per_cm2": {"Be": 1.81, "Ge": 5.44}, "method": "Learned potentials made this structure. NEP89 quenched the two films, and PET-MAD relaxed them, and then, with every mass set to 25 u, melted the middle of the stack at 5000 K, held it at 3200 K for 4.5 ps, cooled it to 1400 K in 9 ps and then to 100 K, and relaxed it. r²SCAN at 500 eV (PAW, Γ point, dipole correction) then relaxed it for up to 12 steps, towards 0.12 eV/Å. Atoms tagged 0 stayed where the potentials put them, and those tagged 2 moved as one body. The undoped stacks' and crystalline oxides' values were calculated beforehand in the DFT code, with the same PAW files. A threshold shift is the vacuum step of a blank, which is the same stack with a layer of HfO₂, less this stack's.", "check_against_measurements": "This method missed its check: for six elements, differences between mean shifts were 0.32 V off, where 0.25 was allowed and predicting no change gives 0.44. That supports a large change's direction, and not its size. The other quantities are unchecked. No measured shift was compared for Be. No measured shift was compared for Ge.", "limits": "There is no silicon channel, gate metal or fixed charge, and the layer was put at the interface by hand. The potentials have no explicit long-range electrostatics. PET-MAD's energies favour large dipoles more than r²SCAN's do, so it probably exaggerates differences between layers. The slab's free faces can set its gap. The melt's height is fixed by an assumed volume for each oxide, which the added thickness mostly repeats.", "note": "This is one small glass. Its step scatters from glass to glass by 0.6 to 1.2 V, depending on the layer, so only the mean of many is a prediction. A state's shares are as the DFT code divides it among the atoms, and another division would give other shares.", "zero_of_the_shifts": "The blank only adds HfO₂ to HfO₂, which should shift nothing, yet its vacuum step lies 0.26 ± 0.05 V from that of the stack with no layer, for an unknown cause. So the zero of these shifts is unsure by about that much, and those from the blank were mostly more negative than the measured ones. This layer's mean shift is negative from the blank and positive from the stack with no layer, so the calculation doesn't show which way it moves a threshold.", "threshold_shift_of_all_cells_V": {"mean": -0.013, "standard_error": 0.083, "cells": 125, "mean_from_the_stack_with_no_layer": 0.26}, "r2SCAN": {"vacuum_step_hafnia_less_silica_eV": -0.535, "slab_gap_eV": 4.163, "highest_filled_state_shares": {"Si": 0.01, "O": 0.95, "Hf": 0.02, "Ge": 0.0, "Be": 0.01}, "lowest_empty_state_shares": {"Si": 0.02, "O": 0.55, "Hf": 0.25, "Ge": 0.18, "Be": 0.0}, "threshold_shift_V": 0.138, "largest_force_left_eV_per_angstrom": 0.105, "dopants": {"Be": {"effective_coordination_number": 2.6, "oxygen_bond_angstrom": 1.524, "share_of_its_oxygens_on_Si": 0.83, "share_of_its_oxygens_on_Hf": 0.0}, "Ge": {"effective_coordination_number": 4.34, "oxygen_bond_angstrom": 1.791, "share_of_its_oxygens_on_Si": 0.23, "share_of_its_oxygens_on_Hf": 0.68}}, "Si_O_Si_bridges": 42, "oxygens_on_one_Si": 12, "O_O_bonds": 0}, "structure_from_the_learned_potentials": {"cell_angstrom": [10.5, 10.5, 30.0], "elements": "Si O O Si Si Si Si O O Si Si O Si O O O O O O Si O O Si O O O O Si O Si O Si O O O O O O Si O O O Si O Si O Si Si O Si O Si Si O O Si O O O O O O O Si O Si O O O O O O O O O O Hf O O O O O O Hf Hf O Hf Hf Hf Hf O Hf O O Hf Hf Hf O O O O O O Hf Hf O O O O O O O Hf O O Hf O O O O O Hf O Hf O O O O O O O Hf O Hf O Hf Hf O O O Hf O Hf Hf Ge O O O O O O O Ge Be Ge O O O O Ge O Ge Be O Ge O", "tags": "1110011111001010100011011001101010001010101110000111001010011011011101011112112112111111121112112111212211211121221112212111221212211211211122111111111111111111111111", "positions_angstrom": [[0.61, 10.481, 14.121], [3.723, 5.668, 9.826], [6.677, 2.277, 13.739], [3.596, 3.694, 6.821], [5.059, 10.08, 8.641], [8.095, 7.778, 12.22], [1.088, 6.32, 13.05], [0.395, 0.114, 12.5], [8.957, 2.896, 12.894], [3.517, 7.956, 12.45], [6.963, 6.134, 8.408], [6.933, 4.547, 8.699], [9.666, 10.241, 11.5], [4.485, 0.013, 5.43], [8.367, 6.373, 11.444], [4.47, 0.942, 7.945], [0.253, 1.572, 14.505], [0.477, 1.61, 8.088], [4.698, 9.013, 7.493], [1.615, 8.083, 7.28], [0.041, 3.851, 14.849], [10.277, 6.175, 9.506], [4.222, 6.594, 6.774], [9.052, 4.114, 10.262], [4.288, 7.642, 11.116], [10.227, 4.294, 7.43], [6.672, 10.283, 8.807], [4.145, 0.088, 11.493], [2.055, 5.354, 13.88], [5.058, 1.201, 6.427], [8.19, 0.574, 11.962], [3.952, 9.093, 6.029], [9.998, 0.059, 9.958], [4.401, 7.62, 5.493], [2.312, 8.982, 6.07], [0.42, 6.954, 7.207], [2.037, 10.26, 14.822], [8.428, 6.353, 7.706], [3.051, 4.211, 9.62], [5.656, 6.439, 7.516], [9.394, 8.687, 11.76], [4.059, 3.789, 8.368], [2.493, 2.554, 12.062], [0.892, 2.836, 12.213], [7.688, 3.444, 9.674], [4.502, 2.638, 5.977], [7.608, 0.792, 7.908], [0.862, 3.185, 7.905], [8.03, 2.126, 8.78], [5.02, 6.302, 10.617], [4.363, 7.104, 13.648], [9.597, 5.538, 10.822], [9.959, 5.845, 7.946], [2.048, 3.235, 6.805], [2.935, 2.591, 13.599], [10.395, 0.1, 8.342], [6.359, 6.78, 9.783], [1.39, 3.783, 9.332], [3.802, 5.15, 6.172], [4.26, 9.922, 10.01], [7.01, 2.867, 11.067], [8.996, 0.065, 7.479], [2.446, 4.064, 16.03], [10.429, 2.89, 13.5], [0.916, 9.347, 8.081], [7.596, 2.155, 12.401], [3.218, 3.616, 11.111], [6.833, 8.667, 11.824], [6.688, 1.162, 6.592], [0.242, 5.487, 11.962], [2.917, 7.122, 7.688], [6.642, 2.398, 16.914], [6.788, 0.122, 15.363], [1.619, 3.479, 19.909], [9.466, 9.812, 19.772], [6.821, 0.216, 24.57], [9.075, 4.981, 17.965], [7.716, 5.274, 16.446], [8.751, 5.992, 22.929], [7.273, 10.097, 18.142], [2.052, 6.216, 17.751], [10.015, 3.952, 22.188], [10.157, 5.79, 19.502], [8.196, 1.509, 18.316], [9.565, 7.9, 18.829], [7.889, 6.811, 18.496], [0.626, 0.001, 18.654], [5.262, 6.714, 20.065], [0.321, 2.275, 21.092], [5.349, 5.792, 23.439], [9.19, 7.572, 20.877], [5.676, 2.182, 21.641], [10.021, 6.66, 16.82], [3.662, 9.384, 23.397], [5.702, 10.047, 19.694], [10.389, 5.89, 21.583], [7.688, 7.57, 22.223], [4.577, 3.108, 20.217], [3.636, 9.535, 12.638], [4.029, 3.286, 17.695], [6.734, 4.794, 24.413], [7.962, 3.553, 18.795], [0.454, 7.493, 22.693], [5.581, 9.835, 23.379], [2.694, 7.752, 18.911], [6.43, 8.367, 20.664], [7.495, 2.659, 22.48], [6.29, 6.016, 21.653], [7.112, 8.106, 16.371], [3.516, 7.657, 20.929], [2.073, 2.455, 22.314], [0.988, 8.378, 19.733], [2.826, 0.527, 22.142], [6.147, 7.863, 23.549], [0.099, 6.821, 14.289], [9.156, 7.939, 15.376], [3.488, 5.476, 19.684], [6.467, 0.248, 21.762], [4.707, 4.079, 22.416], [4.566, 9.16, 15.734], [3.595, 6.524, 23.941], [3.015, 4.079, 21.354], [4.74, 8.194, 18.732], [1.222, 5.792, 15.773], [8.63, 9.25, 22.841], [9.974, 0.784, 22.285], [4.09, 0.194, 20.606], [8.986, 2.379, 24.519], [4.911, 0.121, 17.645], [1.922, 5.618, 21.907], [4.542, 1.27, 22.966], [3.171, 0.208, 16.416], [1.477, 1.451, 17.059], [8.263, 0.908, 23.4], [10.048, 9.24, 17.401], [10.268, 9.303, 21.63], [8.388, 4.035, 23.614], [9.955, 1.757, 19.279], [1.428, 0.626, 20.439], [6.489, 1.613, 19.635], [2.545, 7.651, 22.697], [1.54, 9.582, 22.445], [5.744, 3.374, 18.561], [2.451, 4.286, 18.252], [4.111, 7.493, 15.382], [2.919, 1.142, 11.424], [1.95, 7.538, 12.422], [0.377, 4.066, 17.343], [2.424, 7.416, 15.606], [8.063, 7.503, 13.815], [4.914, 4.52, 14.427], [5.87, 5.43, 18.575], [3.657, 3.483, 14.884], [6.777, 10.144, 11.836], [6.635, 6.442, 17.14], [9.94, 9.558, 14.679], [5.613, 0.599, 11.882], [5.004, 6.436, 16.412], [2.388, 9.564, 17.883], [6.183, 9.662, 16.712], [9.228, 1.895, 16.662], [6.202, 1.765, 15.334], [4.966, 5.515, 13.279], [4.4, 1.865, 15.473], [0.265, 2.569, 16.242], [5.441, 5.424, 11.883]]}, "structure_after_r2SCAN": {"cell_angstrom": [10.5, 10.5, 30.0], "elements": "Si O O Si Si Si Si O O Si Si O Si O O O O O O Si O O Si O O O O Si O Si O Si O O O O O O Si O O O Si O Si O Si Si O Si O Si Si O O Si O O O O O O O Si O Si O O O O O O O O O O Hf O O O O O O Hf Hf O Hf Hf Hf Hf O Hf O O Hf Hf Hf O O O O O O Hf Hf O O O O O O O Hf O O Hf O O O O O Hf O Hf O O O O O O O Hf O Hf O Hf Hf O O O Hf O Hf Hf Ge O O O O O O O Ge Be Ge O O O O Ge O Ge Be O Ge O", "tags": "1110011111001010100011011001101010001010101110000111001010011011011101011112112112111111121112112111212211211121221112212111221212211211211122111111111111111111111111", "positions_angstrom": [[0.737, 10.383, 14.056], [3.689, 5.659, 9.837], [6.824, 2.159, 13.737], [3.596, 3.694, 6.821], [5.059, 10.08, 8.641], [8.169, 7.747, 12.256], [1.179, 6.258, 13.041], [0.488, 0.057, 12.444], [9.08, 2.816, 12.848], [3.606, 7.896, 12.465], [6.963, 6.134, 8.408], [6.933, 4.547, 8.699], [9.727, 10.193, 11.484], [4.485, 0.013, 5.43], [8.397, 6.337, 11.467], [4.47, 0.942, 7.945], [0.431, 1.491, 14.45], [0.477, 1.61, 8.088], [4.698, 9.013, 7.493], [1.615, 8.083, 7.28], [0.115, 3.751, 14.837], [10.282, 6.183, 9.502], [4.222, 6.594, 6.774], [9.077, 4.113, 10.242], [4.346, 7.601, 11.115], [10.227, 4.294, 7.43], [6.672, 10.283, 8.807], [4.211, 0.021, 11.499], [2.134, 5.245, 13.823], [5.058, 1.201, 6.427], [8.26, 0.518, 11.949], [3.952, 9.093, 6.029], [10.016, 0.053, 9.948], [4.401, 7.62, 5.493], [2.312, 8.982, 6.07], [0.42, 6.954, 7.207], [2.156, 10.12, 14.756], [8.428, 6.353, 7.706], [3.05, 4.19, 9.616], [5.656, 6.439, 7.516], [9.455, 8.639, 11.726], [4.059, 3.789, 8.368], [2.591, 2.472, 12.028], [1.008, 2.808, 12.196], [7.704, 3.446, 9.676], [4.502, 2.638, 5.977], [7.608, 0.792, 7.908], [0.862, 3.185, 7.905], [8.03, 2.126, 8.78], [5.031, 6.251, 10.593], [4.444, 6.971, 13.613], [9.628, 5.529, 10.823], [9.959, 5.845, 7.946], [2.048, 3.235, 6.805], [3.087, 2.464, 13.541], [10.395, 0.1, 8.342], [6.372, 6.771, 9.783], [1.39, 3.783, 9.332], [3.802, 5.15, 6.172], [4.291, 9.865, 10.011], [7.072, 2.842, 11.082], [8.996, 0.065, 7.479], [2.548, 3.846, 15.953], [10.542, 2.829, 13.474], [0.916, 9.347, 8.081], [7.704, 2.103, 12.377], [3.297, 3.519, 11.053], [6.894, 8.626, 11.886], [6.688, 1.162, 6.592], [0.297, 5.484, 11.939], [2.917, 7.122, 7.688], [6.783, 2.142, 16.87], [6.912, -0.102, 15.287], [1.773, 3.16, 19.821], [9.631, 9.498, 19.677], [6.986, -0.112, 24.469], [9.172, 4.695, 17.876], [7.822, 4.993, 16.378], [8.916, 5.664, 22.829], [7.414, 9.858, 18.052], [2.169, 5.945, 17.732], [10.18, 3.624, 22.087], [10.273, 5.474, 19.42], [8.325, 1.266, 18.236], [9.727, 7.574, 18.744], [8.012, 6.546, 18.437], [0.759, -0.273, 18.575], [5.405, 6.431, 19.968], [0.477, 1.966, 21.008], [5.514, 5.464, 23.338], [9.356, 7.259, 20.788], [5.833, 1.876, 21.552], [10.132, 6.422, 16.792], [3.826, 9.055, 23.297], [5.89, 9.757, 19.625], [10.551, 5.565, 21.488], [7.852, 7.242, 22.122], [4.682, 2.734, 20.122], [3.761, 9.469, 12.666], [4.194, 3.069, 17.556], [6.898, 4.465, 24.312], [8.084, 3.282, 18.758], [0.618, 7.165, 22.593], [5.746, 9.506, 23.278], [2.855, 7.525, 18.783], [6.591, 8.06, 20.59], [7.66, 2.33, 22.379], [6.424, 5.7, 21.541], [7.237, 7.875, 16.33], [3.654, 7.35, 20.812], [2.238, 2.127, 22.213], [1.146, 8.077, 19.628], [2.99, 0.199, 22.041], [6.312, 7.535, 23.449], [0.239, 6.746, 14.312], [9.347, 7.866, 15.397], [3.683, 5.118, 19.612], [6.631, -0.08, 21.661], [4.872, 3.751, 22.315], [4.693, 8.959, 15.662], [3.76, 6.196, 23.84], [3.172, 3.748, 21.269], [4.915, 7.93, 18.631], [1.327, 5.592, 15.744], [8.795, 8.921, 22.74], [10.139, 0.456, 22.184], [4.248, -0.152, 20.514], [9.151, 2.051, 24.418], [5.043, -0.094, 17.572], [2.087, 5.29, 21.806], [4.706, 0.942, 22.865], [3.307, 0.027, 16.361], [1.628, 1.245, 17.008], [8.428, 0.58, 23.299], [10.154, 8.962, 17.281], [10.434, 8.981, 21.534], [8.552, 3.707, 23.514], [10.088, 1.458, 19.208], [1.584, 0.312, 20.336], [6.652, 1.33, 19.579], [2.71, 7.323, 22.596], [1.705, 9.254, 22.345], [5.861, 3.105, 18.502], [2.596, 4.016, 18.188], [4.228, 7.292, 15.36], [2.961, 1.043, 11.402], [2.035, 7.5, 12.452], [0.51, 3.826, 17.312], [2.554, 7.224, 15.666], [8.214, 7.472, 13.838], [5.015, 4.392, 14.372], [6.009, 5.154, 18.481], [3.819, 3.298, 14.853], [6.835, 10.1, 11.885], [6.773, 6.202, 17.06], [10.044, 9.505, 14.623], [5.672, 0.555, 11.87], [5.132, 6.219, 16.357], [2.52, 9.335, 17.796], [6.3, 9.426, 16.638], [9.381, 1.693, 16.601], [6.344, 1.542, 15.282], [5.015, 5.388, 13.225], [4.544, 1.66, 15.386], [0.421, 2.378, 16.188], [5.453, 5.32, 11.814]]}, "run_times": ["melt and quench of 2 cells with the learned potential PET-MAD, 64 runs (166 atoms): 2,776 to 7,722 s each on 4 vCPUs (AMD EPYC, Intel Xeon).", "r²SCAN relaxation, 128 runs (166 atoms): 108 to 814 s each on 16 vCPUs (AMD EPYC, Intel Xeon).", "HSE06 single point, 4 runs (166 atoms): 473 to 689 s each on 16 vCPUs (AMD EPYC)."]}